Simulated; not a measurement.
{"formula": "Mn(SO4)2", "space_group": "R3", "property": "Bader charges", "method": {"name": "r²SCAN+U (U = 1.7 eV on Mn), with Bader's analysis of the density", "program": "our DFT code", "known_error": "In our tests on over 100 crystals, our DFT code's and VASP's mean charges of an element differed by 0.01 e in the median, and by about 0.3 e at most, in perchlorates, where our DFT code's match a calculation with all the electrons."}, "notes": ["Sites are numbered by element in the order of the structure's list, and are given only where an element's atoms differ by 0.05 e or more.", "A Bader charge is not an oxidation state: in a salt it's usually smaller, and in an alloy it also counts how the atoms share the space.", "Our own script averages the atoms' charges, and gives any maximum of the density on a bond between two like atoms of a non-metal or metalloid to those atoms.", "The remaining notes are on the crystal's structure and ground state.", "In our tests on oxides, the gap in r²SCAN with a U missed measured ones by 0.5 eV on average, and was about as often too wide as too narrow.", "r²SCAN+U can choose the wrong magnetic order, or give one to a crystal that really has none."], "values": {"mean_charges_e": {"Mn": 2.1, "S": 4.06, "O": -1.28}, "charges_of_unlike_sites_e": {"O1": -1.3, "O2": -1.25, "O3": -1.3, "O4": -1.26, "O5": -1.31, "O6": -1.26, "O7": -1.26, "O8": -1.28}, "mean_basin_volumes_Å3": {"Mn": 7.0, "S": 3.6, "O": 14.4}}, "structure": {"cell": {"a": 7.951, "c": 21.943}, "sites": [["Mn", "3a", 0, 0, 0], ["Mn", "3a", 0, 0, 0.1986], ["Mn", "3a", 0, 0, 0.508], ["S", "9b", 0, 0.7117, 0.6054], ["S", "9b", 0.0046, 0.3013, 0.1057], ["O", "9b", 0.0179, 0.2152, 0.0461], ["O", "9b", 0.0412, 0.838, 0.9415], ["O", "9b", 0.0841, 0.8607, 0.2501], ["O", "9b", 0.0942, 0.8651, 0.5556], ["O", "9b", 0.14, 0.6862, 0.3282], ["O", "9b", 0.1675, 0.4419, 0.4359], ["O", "9b", 0.1962, 0.4417, 0.8183], ["O", "9b", 0.2126, 0.4363, 0.1235]], "relaxed_in": "r²SCAN+U (U = 1.7 eV on Mn)", "starting_structure": "a calculated one from the Materials Project"}, "ground_state": {"method": "r²SCAN+U", "program": "our DFT code", "energy_above_hull_meV_per_atom": 46, "magnetic_order": "ferromagnetic"}, "notes_on_the_results": {"notes": ["The basins leave out 3% of the cell, where the density is under 0.001 electrons per bohr³."]}, "run_times": {"this_property": ["Our DFT code, r²SCAN+U single point with Bader charges (33 atoms, 100 k-points, spin-polarised): 72 s on 16 vCPUs (AMD EPYC)."]}}